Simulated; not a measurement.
{"formula": "NiCo2Se4", "space_group": "C2/m", "property": "altermagnetism and spin splitting", "method": {"name": "r²SCAN", "program": "dft", "known_error": "Its classing of a given order agreed with a second analysis for all 137 antiferromagnets in our tests, so it is as sure as the calculated order and structure."}, "notes": ["The remaining notes are on the crystal's structure and ground state.", "A real form can lie above another if it is made at high pressure or temperature. DFT can also misrank two forms, as r²SCAN puts rutile above anatase, and hcp Co above bcc.", "Without a U, r²SCAN can turn an insulating sulfide or selenide with moments into a metal, as r²SCAN did GaV₄S₈ in our tests, though most such metals had no gap in HSE06 either.", "r²SCAN can give a metal moments that are too large, or that the real one lacks, and can choose the wrong order."], "values": {"is_altermagnet": false, "largest_spin_moment_within_a_sphere_μB": 0.93}, "structure": {"cell": {"a": 12.308, "b": 3.555, "c": 6.126, "beta": 119.36}, "sites": [["Ni", "2a", 0, 0, 0], ["Co", "4i", 0.2584, 0, 0.2726], ["Se", "4i", 0.1308, 0, 0.4615], ["Se", "4i", 0.364, 0, 0.0274]], "relaxed_in": "r²SCAN", "starting_structure": "a calculated one from the Materials Project"}, "ground_state": {"method": "r²SCAN", "program": "dft", "energy_above_hull_meV_per_atom": 53, "magnetic_order": "antiferromagnetic"}, "notes_on_the_results": {"notes": ["In the calculated order, spins are parallel out to 6.13 Å, and opposed in all of the Ni–Ni pairs at 6.41 Å and in all at 6.45 Å. The real crystal's pattern can be another.", "It isn't an altermagnet, since a translation takes one spin's atoms to the other's, which makes the two spins' bands the same at every k-point. None of the orders that were searched is one.", "The remaining notes are on the crystal's structure and ground state.", "The crystal lies 53 meV per atom above another structure of this formula, one built by analogy with a form of NiCo₂S₄, in space group Fd-3m."]}}